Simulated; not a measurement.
{"formula": "Y2ScIn2", "space_group": "Immm", "property": "optical response and colour of a metal", "method": {"name": "r²SCAN", "program": "dft", "known_error": "In our tests on 21 metals, its reflectance near 633 nm missed the measured one by 4 percentage points in the median, but by 19 to 28 in copper, TiN and AuAl₂, and in an earlier test by 38 in VN."}, "notes": ["The spectrum is that of independent particles, without local fields or spin–orbit coupling. The free electrons' damping isn't calculated, but taken as 0.1 eV. The transitions between bands are smeared by 0.1 eV, and their lifetimes, which would smooth peaks and dips, are left out.", "A reflectance is a flat surface's at normal incidence, and the colour is that of its mirror reflection in daylight. They and ε are means over polarisations. The film is free-standing and has that mean ε, and the sunlight is AM1.5G. The sphere is far smaller than the wavelength, and a value for a range is a mean over photon energy.", "These are the figures of the magnetic order that is given, and can change much with that order. The plasma energy and colour can be far off if the moments are false.", "The lowest plasmon is taken as the first energy at which ε₁ rises through zero with an ε₂ under 2, or under 5 if that zero is sharp. The strongest peak of energy loss can lie far higher. Over 8 eV ε₁ often grazes zero, so the plasmon can be many eV wide, and another zero could have counted. Its energy hasn't been tested against measurement.", "The remaining notes are on the crystal's structure and ground state.", "r²SCAN can give a metal moments that are too large, or that the real one lacks, and can choose the wrong order."], "structure": {"cell": {"a": 4.576, "b": 6.542, "c": 9.25}, "sites": [["Y", "4i", 0, 0, 0.3021], ["Sc", "2b", 0, 0.5, 0.5], ["In", "4g", 0, 0.2768, 0]], "relaxed_in": "r²SCAN", "starting_structure": "a calculated one from the Alexandria database"}, "values": {"unscreened_plasma_energy_of_free_electrons_eV": 2.95, "least_unscreened_plasma_energy_over_polarisations_eV": 1.91, "polarisation_of_plasmon_and_onset": "along b", "lowest_plasmon_eV": 12.33, "interband_onset_eV": null, "reflectance_percent": {"450 nm": 38, "550 nm": 44, "633 nm": 51, "650 nm": 52}, "permittivity_at_633_nm": {"ε1": -2.8, "ε2": 13}, "interband_ε2": {"0.5 eV": 42, "0.75 eV": 26, "1 eV": 24, "1.25 eV": 22, "1.5 eV": 19, "2 eV": 12, "3 eV": 8.1, "5 eV": 9.5}, "plasmonic_quality_−ε1/ε2_at_633_nm": 0.22, "colour_CIELAB": {"L*": 72, "a*": 5, "b*": 8, "C*": 10}, "sunlight_absorbed_by_an_opaque_piece_percent": 48, "daylight_through_a_10_nm_film_percent": 41, "width_of_hyperbolic_range_eV": 0.0, "absorption_of_a_small_sphere_in_water_um2_per_um3": {"400 to 700 nm": 24, "700 to 1350 nm": 6.9}, "mean_interband_ε2_from_800_to_2500_nm": 25}, "ground_state": {"method": "r²SCAN", "program": "dft", "energy_above_hull_meV_per_atom": 57, "magnetic_order": "ferromagnetic"}, "notes_on_the_results": {"notes": ["The free electrons' plasma energy is 2.95 eV (2.4 along a, 4.1 along b and 1.9 along c). The plasmon is given for light polarised along b, where the crystal conducts best. That polarisation's ε₁ first rises through zero at 2.38 eV, but with an ε₂ of 5.5 that is too damped to count as a plasmon. The lowest zero that is sharp, or has little loss, is the plasmon at 12.33 eV.", "Up to 8 eV, the mean ε₂ of the transitions between bands has a local peak of 9.8 at 5.2 eV. For light polarised along b, the ε₂ of the transitions between bands is already over 1 at 0.3 eV, the lowest energy that is looked at, so no onset is given. A clear window, in which it stays under 1 just above the plasmon, is looked for only where the plasmon lies under 5 eV.", "At 633 nm, depending on the polarisation, it reflects 54% along a, 48% along b and 51% along c, a contrast of 6 points.", "The absorption of a small sphere of it in water has no strong, clear peak between 0.5 and 5 eV. The sphere's plasmon needs ε₁ near −3.5 and a small ε₂.", "From 0.32 eV to 1.65 eV, ε₁ is negative for one polarisation and positive for another, and that is the widest of several such stretches. But to count as hyperbolic it has to be larger in size than ε₂ in both, and no such range is 0.05 eV wide. Within that stretch it comes nearest at 0.74 eV, where ε is 8.7 + 30i along a, −44 + 32i along b and 20 + 23i along c."]}, "run_times": {"this_property": ["r²SCAN single point with independent-particle optics (5 atoms, 648 k-points, 324-point k-mesh for the optics, 85 bands, k·p interpolation between the k-points, spin-polarised): 3.4 min on 4 vCPUs (Intel Xeon)."]}}